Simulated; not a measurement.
{"formula": "AgCuZnF6", "space_group": "P-31c", "property": "refractive index and optical absorption", "method": {"name": "r²SCAN by independent particles, moved to HSE06's gap, without excitons, local fields, phonons or spin–orbit coupling", "program": "dft", "known_error": "We have no test on magnets, and in our tests on 54 other crystals with direct gaps over 1.2 eV, it missed the refractive index measured below the gap by 3% on average."}, "notes": ["HSE06 can hold up moments and open a false gap in a compound of more than divalent copper that is really a metal.", "The onsets share the error of HSE06's gap. In our tests on 44 magnetic insulators of 3d metals, HSE06 missed the measured gap, mostly an edge of absorption, by 0.7 eV on average, and was usually too wide.", "Coordinates of k are in the reciprocal axes of the conventional cell.", "The remaining notes are on the crystal's structure and ground state.", "r²SCAN can choose the wrong magnetic order, or give one to a crystal that really has none."], "caution": "Some of these results are doubtful; see the notes after them.", "structure": {"cell": {"a": 5.212, "c": 9.855}, "sites": [["Ag", "2b", 0, 0, 0], ["Cu", "2c", "1/3", "2/3", 0.25], ["Zn", "2d", "2/3", "1/3", 0.25], ["F", "12i", 0.0158, 0.3693, 0.1423]], "relaxed_in": "r²SCAN", "starting_structure": "a calculated one from the Alexandria database"}, "values": {"refractive_index_at_long_wavelengths": 2.58, "electronic_permittivity": 6.65, "refractive_index_at_589_nm": 0.0, "birefringence_at_long_wavelengths": 0.066, "birefringence_at_589_nm": 0.0, "abbe_number": null, "onset_of_direct_absorption_at_1_per_μm_eV": 1.22, "onset_above_band_gap_eV": 0.0, "onset_of_direct_absorption_at_10_per_μm_eV": 1.33, "direct_absorption_at_589_nm_per_μm": 0, "efficiency_of_an_ideal_solar_cell_0.5_μm_thick_by_direct_absorption_percent": 26.5}, "ground_state": {"method": "r²SCAN", "program": "dft", "energy_above_hull_meV_per_atom": 17, "magnetic_order": "antiferromagnetic"}, "notes_on_the_results": {"notes": ["Every transition is moved up by 0.79 eV, which makes the least direct gap 1.22 eV, as in HSE06. That is also its band gap.", "The transition across r²SCAN's least direct gap, at a point near k = (0.34, 0.33, 0.23), is weak: its Kane energy 2|p|²/m is 0.04 eV, as a mean over polarisations (0.06 across c and 0.00 along c). No transition at that point up to 3.0 eV higher has a mean Kane energy of 1 eV.", "Some polarisation reaches 1 per μm at 1.22 eV, and at 1.32 eV all of them do, a spread of 0.11 eV. By axis, it is first reached at 1.22 eV across c and 1.32 eV along c.", "Up to 8 eV, the mean ε₂, smoothed, has 6 peaks, of which the lowest in energy and the most prominent are 22 at 1.5 eV, 2.1 at 2.5 eV, 0.98 at 3.4 eV and 2.0 at 5.3 eV.", "Light of 589 nm lies above the direct gap, so the index there is the real part of a complex one, which we haven't tested and which can change fast with the wavelength. The index rises by 0.5744 from 656 to 486 nm, for an Abbe number of -1.7, which doesn't count, since the crystal absorbs at or near those wavelengths.", "The mean indices, the absorption, its onsets and the efficiency are from n and k averaged over the three principal polarisations, whose permittivities are the eigenvalues of the complex tensor. The electronic permittivity is the mean of those eigenvalues in the static limit, and so needn't be the mean index squared. At 589 nm the three polarisations have indices of 0.00, 0.00 and 0.00, and coefficients 4πk/λ of 23, 23 and 35 per μm. Where the polarisations differ much, a real film or powder can be far from their mean, depending on its grains' size and orientation. For the first, second and third polarisations, ε₁ is negative, with next to no ε₂, so no transition absorbs that light and it is reflected. The index, which is the real part of a complex one, is then nearly zero. The coefficient only says how fast the light dies away inside the crystal, and counts as zero in the mean. Strong transitions at lower photon energies push at least one polarisation's ε₁ near or below zero there. Local fields and those transitions' lifetimes would move and weaken that resonance, so the values at this wavelength are only rough.", "Sunlight (AM1.5G) offers 39.1 mA/cm² above the band gap of 1.22 eV, of which a film 500 nm thick on a mirror, with no reflection at its front, absorbs 31.4. With only the radiative loss of a perfect absorber with that gap, a film's efficiency would be 26.5%. That is as uncertain as the absorption near the edge.", "At photon energies where a polarisation has a negative ε₁ and an ε₂ under 0.05, it reflects light and hardly absorbs it, so its k counts as zero in the absorption, the onsets and the efficiency. That holds for a uniform film, and for these smeared lines, which have no far tails. Lines with tails could absorb much of that light, and so could a film of very fine grains, unless all three ε₁ are negative. Counting that k would raise the efficiency from 26.5 to 32.0%.", "The shift exceeds the gap that it corrects, so the strength of the absorption near the edge is uncertain. Where that absorption is strong, the index is uncertain too, even at long wavelengths. In a magnet one shift for all transitions is crude, and those within an ion's own shell, which colour many such crystals, are missing.", "The remaining notes are on the crystal's structure and ground state.", "Without a U, the gap in r²SCAN of a compound with moments on an open d shell can be several times too narrow."]}, "run_times": {"this_property": ["HSE06 single point with band energies (18 atoms, 48 k-points, bands at 6 k-points, spin-polarised): 2.1 min on 16 vCPUs (AMD EPYC).", "r²SCAN single point with independent-particle optics, 2 runs (18 atoms, 196 k-points, spin-polarised): 33 s (1 k-point for the optics, 21 empty bands) and 7.7 min (52 empty bands) on 16 vCPUs (AMD EPYC).", "Together these used 2.8 vCPU-hours."]}}